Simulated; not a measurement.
{"material": "amorphous Ta₀.₇Ti₀.₃O₂.₃₅ on GaN", "family": "amorphous insulators on GaN and silicon carbide", "design": {"channel": "GaN", "host": "Ta", "guest": "Ti", "share": 0.3, "nitrogen": 0}, "what": "one cell of amorphous Ta₀.₇Ti₀.₃O₂.₃₅", "formula": "Ta20Ti9O68", "method": "Quenched from the melt with the learned potential PET-MAD, which also gave the vibrations, and relaxed with its cell in r²SCAN (our DFT code). The gap with vibrations is from one snapshot, so its difference from the gap at rest is noisy. A gap is at Γ. It passes over one filled level for every 20 anions, and up to as many empty ones that are spread over fewer than ten atoms. The optical permittivity is from r²SCAN in VASP.", "check_against_measurements": {"summary": "Barriers for holes were compared with 18 photoemission values from three groups, mostly of simple oxides on GaN. A change of insulator within one group's values was 0.63 eV off, against 1.03 eV for predicting no change, but among the metal oxides alone it was hardly better than predicting no change. Barriers for electrons failed the same check (1.6 eV off, no better than no change), and oxynitrides, the interface's own dipole and the other properties are unchecked.", "properties": {"barrier for holes": {"bar": "missed, with an error in a change of 0.63 eV, where 0.5 was allowed and predicting no change gives 1.03", "least_change_taken_as_resolved": "0.65 eV"}}, "failed": {"barrier for electrons": "an error in a change of 1.63 eV, against a bar of 0.50 and 1.60 for predicting no change"}}, "known_limit": "Against 12 measured cases on GaN and SiC, ten of this method's conduction edges were within about 0.8 eV, as often high as low. MgO's was about 3 eV too low, and that of an oxide of Al and Ti 1.5 eV too high. So a change in the barrier for electrons between insulators was no better than predicting none.", "caveats": ["By our own rule, a cell is partly crystallised if its cations' strongest Bragg peak is over half a perfect crystal's. Glassy ones have 0.15 to 0.4 of it, and some lie between.", "The hybrid's gaps of these glasses can miss those of real films by about 2 eV either way. Silica's is 9.9 eV against a measured 8.9 (Afanas'ev and Stesmans, 2000), and MgO's barriers on GaN are 2.3 eV for holes and 0.1 for electrons, against a measured 1.2 and 2.8 (Supardan and colleagues, 2019)."], "quench_ps": 13.8, "partly_crystallised": false, "density_g_cm3": 5.864, "optical_permittivity_zz": 3.98, "gap_ev": {"r2scan": 3.799, "hse06": 4.95, "dielectric_dependent_pbe0": 5.733, "dielectric_dependent_pbe0_with_vibrations": 5.44}, "cations": {"Ta": {"anions_around": 5.6, "median_bond_angstrom": 1.969}, "Ti": {"anions_around": 4.889, "median_bond_angstrom": 1.863}}, "largest_force_left_ev_angstrom": 0.05, "structure_from_learned_potential": {"lattice_angstrom": [[11.375, 0.0, 0.0], [0.0, 11.375, 0.0], [0.0, 0.0, 11.375]], "sites_fractional": [["Ta", 0.0815, 0.6468, 0.0454], ["O", 0.8937, 0.1581, 0.5208], ["O", 0.3322, 0.5097, 0.3123], ["O", 0.3749, 0.0448, 0.9236], ["Ta", 0.2767, 0.421, 0.9474], ["Ti", 0.998, 0.3841, 0.2425], ["Ti", 0.392, 0.5882, 0.6944], ["Ta", 0.9993, 0.6351, 0.3453], ["O", 0.2611, 0.9438, 0.3938], ["O", 0.3752, 0.7608, 0.701], ["O", 0.9097, 0.942, 0.6403], ["Ta", 0.2732, 0.643, 0.4109], ["O", 0.9028, 0.3299, 0.8657], ["O", 0.3398, 0.0334, 0.5952], ["O", 0.5957, 0.9598, 0.9477], ["Ti", 0.3894, 0.6756, 0.095], ["Ta", 0.7344, 0.4526, 0.4028], ["O", 0.7572, 0.7826, 0.0994], ["Ta", 0.1382, 0.9154, 0.2681], ["O", 0.9527, 0.6899, 0.5085], ["O", 0.9101, 0.5929, 0.9689], ["O", 0.6963, 0.8565, 0.3081], ["O", 0.1312, 0.1415, 0.4765], ["O", 0.1551, 0.9184, 0.6626], ["O", 0.3249, 0.2504, 0.3968], ["Ta", 0.0555, 0.2988, 0.76], ["O", 0.4916, 0.9361, 0.1769], ["O", 0.3419, 0.5681, 0.5454], ["Ti", 0.9096, 0.7252, 0.8542], ["Ta", 0.8219, 0.4575, 0.01], ["Ta", 0.7474, 0.2686, 0.8507], ["O", 0.8228, 0.6084, 0.7623], ["O", 0.7274, 0.2746, 0.0385], ["O", 0.8072, 0.4985, 0.5518], ["Ta", 0.671, 0.0015, 0.3889], ["Ta", 0.0328, 0.8446, 0.5829], ["O", 0.034, 0.9248, 0.4323], ["Ta", 0.5673, 0.3312, 0.6493], ["O", 0.7092, 0.0338, 0.5449], ["O", 0.7374, 0.2788, 0.6821], ["Ta", 0.9206, 0.5744, 0.6409], ["O", 0.1443, 0.3123, 0.8928], ["O", 0.945, 0.2493, 0.3115], ["O", 0.4888, 0.3323, 0.2282], ["O", 0.5734, 0.2303, 0.8074], ["O", 0.0016, 0.7225, 0.714], ["Ti", 0.6885, 0.6727, 0.202], ["O", 0.1492, 0.3547, 0.2678], ["O", 0.7396, 0.5364, 0.1246], ["O", 0.7776, 0.0955, 0.8355], ["O", 0.2907, 0.3453, 0.0967], ["O", 0.6207, 0.3668, 0.4941], ["Ti", 0.7512, 0.9691, 0.9387], ["O", 0.1381, 0.5259, 0.9582], ["Ti", 0.8426, 0.0872, 0.6494], ["Ta", 0.6234, 0.2518, 0.1751], ["O", 0.645, 0.1258, 0.2779], ["O", 0.3658, 0.7241, 0.2701], ["O", 0.8166, 0.001, 0.0813], ["O", 0.0829, 0.0685, 0.2523], ["O", 0.0329, 0.5661, 0.1894], ["O", 0.52, 0.1799, 0.0567], ["O", 0.4327, 0.2539, 0.6065], ["O", 0.5098, 0.9718, 0.4066], ["O", 0.0181, 0.4482, 0.6846], ["Ti", 0.4561, 0.1811, 0.9134], ["O", 0.7241, 0.3504, 0.272], ["Ta", 0.3973, 0.8868, 0.3082], ["Ta", 0.2789, 0.1814, 0.5456], ["O", 0.2229, 0.6985, 0.0981], ["Ta", 0.9885, 0.1128, 0.389], ["O", 0.5459, 0.6707, 0.1526], ["Ta", 0.306, 0.864, 0.5929], ["O", 0.3006, 0.517, 0.7925], ["O", 0.0354, 0.7709, 0.9446], ["O", 0.3721, 0.3073, 0.8743], ["Ti", 0.4539, 0.9385, 0.0194], ["O", 0.8733, 0.7242, 0.285], ["O", 0.9759, 0.16, 0.7292], ["O", 0.1321, 0.5532, 0.425], ["O", 0.7064, 0.4309, 0.8896], ["O", 0.8102, 0.8452, 0.8592], ["O", 0.007, 0.8625, 0.1696], ["O", 0.1863, 0.751, 0.5371], ["O", 0.9389, 0.3743, 0.0961], ["O", 0.8493, 0.0123, 0.3271], ["Ta", 0.8438, 0.8846, 0.2009], ["O", 0.2743, 0.9217, 0.1784], ["O", 0.4131, 0.7899, 0.9872], ["Ta", 0.3197, 0.3561, 0.2642], ["O", 0.5224, 0.4806, 0.6958], ["O", 0.9078, 0.482, 0.353], ["O", 0.134, 0.7419, 0.3204], ["O", 0.6693, 0.5882, 0.3528], ["O", 0.3799, 0.5401, 0.0158], ["O", 0.3899, 0.7855, 0.4663], ["O", 0.1928, 0.2644, 0.6609]]}, "structure_after_r2scan": {"lattice_angstrom": [[11.638, -0.058, -0.179], [-0.058, 11.39, 0.881], [-0.179, 0.881, 11.045]], "sites_fractional": [["Ta", 0.072, 0.6424, 0.0335], ["O", 0.8806, 0.082, 0.5631], ["O", 0.3254, 0.5146, 0.2916], ["O", 0.3783, 0.0806, 0.9128], ["Ta", 0.2741, 0.4347, 0.944], ["Ti", 0.9894, 0.3869, 0.2706], ["Ti", 0.4004, 0.5804, 0.6757], ["Ta", 0.9982, 0.641, 0.3502], ["O", 0.2605, 0.9404, 0.4017], ["O", 0.4105, 0.7427, 0.6758], ["O", 0.9627, 0.8778, 0.6857], ["Ta", 0.2746, 0.6374, 0.3925], ["O", 0.9285, 0.2569, 0.8863], ["O", 0.3479, 0.0182, 0.6047], ["O", 0.5859, 0.9562, 0.9091], ["Ti", 0.3696, 0.6862, 0.0774], ["Ta", 0.7332, 0.466, 0.402], ["O", 0.7616, 0.8189, 0.0667], ["Ta", 0.1233, 0.9389, 0.2767], ["O", 0.9646, 0.6622, 0.5183], ["O", 0.9097, 0.6066, 0.9528], ["O", 0.6854, 0.8515, 0.2742], ["O", 0.1268, 0.122, 0.518], ["O", 0.187, 0.8617, 0.6726], ["O", 0.3114, 0.2432, 0.4133], ["Ta", 0.0646, 0.2736, 0.7807], ["O", 0.466, 0.9278, 0.1343], ["O", 0.3568, 0.5489, 0.5263], ["Ti", 0.913, 0.7556, 0.823], ["Ta", 0.813, 0.4744, 0.0136], ["Ta", 0.7699, 0.2666, 0.8575], ["O", 0.8057, 0.6699, 0.7376], ["O", 0.7178, 0.3242, 0.0156], ["O", 0.7882, 0.5167, 0.5569], ["Ta", 0.6656, 0.9734, 0.3782], ["Ta", 0.0619, 0.7866, 0.5968], ["O", 0.034, 0.9113, 0.4508], ["Ta", 0.567, 0.3334, 0.6559], ["O", 0.6859, 0.926, 0.5335], ["O", 0.7354, 0.3098, 0.6896], ["Ta", 0.888, 0.5505, 0.6809], ["O", 0.1623, 0.3112, 0.9005], ["O", 0.9413, 0.2509, 0.3656], ["O", 0.4802, 0.3305, 0.2492], ["O", 0.5891, 0.2366, 0.8281], ["O", 0.0196, 0.6604, 0.7325], ["Ti", 0.6742, 0.7004, 0.1683], ["O", 0.1401, 0.3634, 0.2754], ["O", 0.7217, 0.5717, 0.0876], ["O", 0.7839, 0.1, 0.8233], ["O", 0.2867, 0.3344, 0.1065], ["O", 0.6131, 0.3772, 0.4904], ["Ti", 0.7356, 0.9597, 0.9411], ["O", 0.1336, 0.5219, 0.963], ["Ti", 0.8953, 0.0259, 0.7233], ["Ta", 0.6138, 0.271, 0.2007], ["O", 0.6519, 0.148, 0.3192], ["O", 0.3547, 0.7329, 0.2445], ["O", 0.7848, 0.0362, 0.0694], ["O", 0.0721, 0.0922, 0.2829], ["O", 0.0179, 0.5781, 0.1921], ["O", 0.5406, 0.1856, 0.0829], ["O", 0.4323, 0.2467, 0.6286], ["O", 0.4985, 0.974, 0.3618], ["O", 0.9983, 0.4144, 0.6962], ["Ti", 0.4687, 0.206, 0.9346], ["O", 0.7232, 0.3784, 0.2656], ["Ta", 0.3822, 0.8936, 0.2851], ["Ta", 0.2853, 0.1728, 0.5745], ["O", 0.21, 0.6957, 0.0876], ["Ta", 0.9917, 0.096, 0.434], ["O", 0.5353, 0.7017, 0.1164], ["Ta", 0.3171, 0.8554, 0.5737], ["O", 0.2933, 0.5256, 0.7789], ["O", 0.0304, 0.7857, 0.9333], ["O", 0.3993, 0.3427, 0.8978], ["Ti", 0.4434, 0.9381, 0.9735], ["O", 0.8835, 0.7445, 0.2741], ["O", 0.0155, 0.1097, 0.7645], ["O", 0.1369, 0.5478, 0.4112], ["O", 0.8117, 0.4495, 0.8351], ["O", 0.8227, 0.8884, 0.8357], ["O", 0.9982, 0.922, 0.1627], ["O", 0.2031, 0.7225, 0.535], ["O", 0.9241, 0.3911, 0.1162], ["O", 0.8376, 0.0047, 0.3267], ["Ta", 0.8397, 0.9117, 0.1959], ["O", 0.2512, 0.9602, 0.1782], ["O", 0.3737, 0.8025, 0.9468], ["Ta", 0.3073, 0.3593, 0.2674], ["O", 0.5286, 0.4773, 0.6986], ["O", 0.9039, 0.4853, 0.3687], ["O", 0.1254, 0.7572, 0.3134], ["O", 0.6696, 0.6015, 0.3265], ["O", 0.3674, 0.5482, 0.0172], ["O", 0.387, 0.7741, 0.4407], ["O", 0.1969, 0.2493, 0.6782]]}, "run_times": ["r²SCAN and HSE06 on the channel's crystal in our DFT code (4 atoms): 11 s on 16 vCPUs (Intel Xeon).", "melt, quench and vibrations of the glass with PET-MAD, 6 runs (97 atoms): 1,392 to 2,177 s each on 4 vCPUs (AMD EPYC).", "r²SCAN relaxation of the glass in our DFT code, 6 runs (97 atoms): 193 to 1,051 s each on 16 vCPUs (AMD EPYC, Intel Xeon).", "levels of the glass in our DFT code, once with HSE06 and twice with dielectric-dependent PBE0, 6 runs (97 atoms): 262 to 552 s each on 16 vCPUs (AMD EPYC, Intel Xeon).", "melt and quench of the insulator on the channel with PET-MAD, 10 runs (281 atoms): 668 to 3,805 s each on 16 vCPUs (AMD EPYC, Intel Xeon).", "r²SCAN relaxation of the stack in our DFT code, 10 runs (371 atoms): 432 to 1,007 s each on 16 vCPUs (AMD EPYC, Intel Xeon)."]}